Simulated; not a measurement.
{"material": "amorphous B₆₈H₃₂ at 1.469 g/cm³", "nominal_atomic_percent": {"B": 68.0, "H": 32.0}, "how_its_cells_were_made": "Learned potentials (NEPs) cooled 6 melts of about 128 atoms (starting temperature 2000 to 2300 K) at 4.3 to 18 K/ps, at the stated density. Of several coolings of each, the amorphous one of lowest energy was annealed by the learned potential PET-MAD. The amorphous ones were 6 from NEP89. VASP, in r²SCAN+rVV10 without spin, then relaxed each glass's atoms at 0 K. Springs hindered gas molecules from forming while it was hot. The density is an input. So fast a quench leaves far more dangling bonds than a real film has, and the composition may really crystallise or unmix.", "cell": "Number 5 of 5. One cell's values scatter about the glass's.", "atoms_in_the_cell": {"B": 87, "H": 41}, "structure": {"method": "A learned potential's quench, last relaxed in r²SCAN+rVV10 by our DFT code.", "cubic_cell_side_angstrom": 10.353, "positions_angstrom": {"B": [[10.09, 3.11, 1.34], [3.16, 0.49, 2.09], [7.56, 8.34, 8.83], [9.4, 7.02, 0.01], [2.15, 9.31, 4.29], [8.34, 4.27, 9.7], [7.57, 3.56, 8.33], [0.75, 6.42, 0.18], [1.48, 0.58, 4.48], [5.88, 3.98, 8.2], [8.28, 5.19, 2.64], [5.1, 1.79, 9.43], [6.35, 9.62, 8.48], [8.96, 8.45, 7.68], [1.92, 1.6, 2.96], [6.88, 6.0, 6.78], [6.78, 0.79, 8.97], [3.31, 8.73, 7.56], [0.37, 1.56, 1.86], [0.21, 1.17, 3.54], [10.23, 7.37, 1.51], [4.26, 6.44, 4.7], [1.94, 8.64, 8.78], [9.65, 6.25, 2.79], [4.16, 4.84, 4.07], [1.89, 1.69, 9.92], [2.72, 8.67, 0.04], [3.52, 6.27, 9.05], [6.81, 6.83, 9.38], [7.94, 1.85, 8.23], [3.12, 0.32, 3.86], [4.81, 8.82, 8.49], [9.09, 8.5, 9.48], [2.49, 7.17, 7.92], [8.48, 9.82, 6.55], [1.59, 8.84, 2.79], [0.53, 2.55, 8.91], [7.7, 9.76, 9.94], [9.74, 0.19, 2.31], [9.94, 3.64, 10.0], [5.5, 5.94, 3.54], [4.88, 3.71, 5.19], [8.02, 5.91, 10.24], [7.58, 4.45, 0.99], [1.88, 1.04, 1.15], [8.6, 3.55, 2.18], [5.07, 7.25, 9.34], [3.41, 9.64, 9.11], [5.02, 6.53, 6.35], [4.48, 8.73, 10.23], [5.75, 4.2, 3.74], [9.7, 10.25, 9.81], [7.09, 0.45, 7.19], [10.12, 4.5, 2.59], [3.2, 9.25, 2.9], [1.13, 3.11, 0.07], [0.32, 9.67, 3.69], [8.59, 3.06, 0.54], [0.57, 5.83, 1.75], [6.36, 2.45, 8.66], [7.17, 8.76, 7.18], [3.69, 7.18, 0.2], [6.47, 7.56, 6.23], [7.17, 5.2, 4.0], [4.28, 7.27, 7.74], [7.43, 6.66, 5.14], [0.35, 0.14, 0.83], [8.38, 1.05, 9.73], [2.06, 9.55, 1.3], [1.17, 10.04, 7.94], [9.6, 1.43, 8.56], [2.1, 7.12, 9.72], [5.74, 7.35, 4.72], [8.45, 6.75, 1.53], [2.25, 0.78, 8.49], [6.73, 3.74, 5.15], [0.1, 9.01, 8.68], [0.32, 9.05, 1.88], [7.92, 5.04, 5.59], [8.86, 1.1, 6.93], [0.75, 4.59, 0.66], [4.0, 5.11, 5.82], [7.06, 4.28, 6.91], [9.78, 5.44, 9.55], [5.47, 4.64, 6.59], [3.65, 1.05, 9.12], [9.9, 10.2, 7.54]], "H": [[3.22, 4.56, 3.39], [10.14, 5.51, 8.42], [4.49, 2.61, 5.42], [5.13, 9.3, 0.68], [2.98, 4.95, 6.41], [5.61, 8.43, 4.23], [4.2, 0.86, 1.64], [4.03, 0.74, 4.49], [7.65, 7.57, 1.84], [3.37, 7.17, 4.47], [2.28, 2.71, 3.14], [3.23, 9.36, 6.56], [1.39, 0.96, 5.6], [8.4, 7.31, 4.96], [5.23, 2.42, 0.11], [2.14, 8.59, 5.21], [5.5, 6.38, 2.43], [8.18, 2.76, 2.96], [9.09, 4.87, 5.71], [1.78, 6.68, 7.1], [8.56, 0.18, 2.28], [9.16, 1.82, 6.05], [9.37, 7.5, 7.08], [6.4, 4.35, 1.04], [8.49, 9.53, 5.4], [6.29, 0.89, 6.42], [7.3, 9.57, 0.69], [8.13, 1.8, 0.45], [9.85, 1.87, 4.17], [1.04, 3.11, 7.97], [3.48, 5.08, 9.02], [5.46, 4.74, 8.99], [9.82, 6.7, 3.87], [3.76, 6.64, 1.26], [3.16, 1.38, 7.83], [0.37, 4.13, 3.56], [7.2, 6.17, 7.98], [4.11, 8.54, 2.7], [9.97, 9.04, 4.4], [7.14, 2.63, 5.06], [5.84, 3.43, 2.84]]}}, "density": {"method": "It's an input.", "g_per_cm3": 1.47}, "pressure": {"method": "The static pressure at that density, in r²SCAN+rVV10 by our DFT code.", "known_error": "It was within 1.5 GPa of VASP's in 19 films. It depends on the quench, and isn't a prediction of a deposited film's stress.", "gpa": -0.5}, "thermal_conductivity": {"method": "Calculated by the harmonic theory of Allen and Feldman, in r²SCAN+rVV10 without spin, by our plane-wave PAW DFT code. That relaxed the cell's atoms again at its volume, to 0.003 eV/Å, and found its force constants by perturbation theory, at 500 eV and the k-point (¼, ¼, ¼). They were interpolated to 4×4×4 wavevectors. The long-ranged forces of the Born charges are left out in this cell, where the filled and empty levels at that k-point, which may be a defect's, lie within 0.5 eV, and the levels there are smeared by 0.05 eV. A mode's diffusivity sums its couplings to the others by the heat flux, and we gave that sum's delta function a Gaussian's standard deviation of 2 meV, which is four spacings of the lower half of the modes. The modes have Bose–Einstein statistics, and the structure is frozen at every temperature. Anharmonicity, the long free paths of sound waves, any electrons' heat and a film's interfaces are left out.", "known_error": "It failed its check, and can read far too low. For 17 films of silicon nitride, silicon and carbon at room temperature, it gave a median 0.7 of the measured value, and 0.4 to 1.0 for eight in ten. It told them apart no better than one constant does. Hydrogenated silicon came out at a third of the measured value, and a bulk diamond-like carbon at under a tenth. Three carbon films read 0.8 to 1.5 at room temperature, and 0.4 to 0.9 at 100 K.", "cautions": ["Some of these results are doubtful; see the notes after them."], "at_300_k_w_per_m_k": 0.554, "along_x_y_and_z_at_300_k_w_per_m_k": [0.609, 0.658, 0.393], "by_temperature_w_per_m_k": {"100 K": 0.223, "150 K": 0.322, "200 K": 0.411, "250 K": 0.488, "300 K": 0.554, "400 K": 0.649, "500 K": 0.71, "600 K": 0.75}, "notes_on_the_results": {"cautions": ["In this cell, halving or doubling the Gaussian changes the value at 100 K by 19%."]}}, "notes_on_the_results": {"remarks": ["At this density 1 of the 6 melts ended with a large hole, or with no network that runs through the cell in all three directions, and is left out."]}, "run_times": ["r²SCAN+rVV10 relaxation, perturbation theory and Allen–Feldman sums in our DFT code (128 atoms): 501 s on 16 vCPUs (AMD EPYC)."]}